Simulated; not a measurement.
{"formula": "ZnMn2O8", "space_group": "P-3", "property": "electric field gradients and quadrupole couplings", "method": {"name": "r²SCAN+rVV10", "program": "dft", "known_error": "In our tests on 74 crystals, 83 quadrupole couplings of various elements lay typically 10% from the measured ones, and within 25% four times in five, though small ones can be far off."}, "notes": ["The gradients are for atoms at rest. Vzz is the tensor's principal value of largest size. A coupling is the size of eQVzz/h, for the isotope's tabulated quadrupole moment Q (Stone, IAEA, INDC(NDS)-0833, 2021). A site's number counts its element's sites in the structure's order.", "The remaining notes are on the crystal's structure and ground state.", "The gap of an oxide of Zn, Cd, In or tetravalent Sn in r²SCAN+rVV10 is often half the real one."], "values": {"sites": {"Zn": {"Vzz_1e21_V_per_m2": -0.25, "asymmetry": 0.0, "isotope": "67Zn", "quadrupole_coupling_size_MHz": 0.726, "highest_NQR_line_MHz": 0.218}, "Mn": {"Vzz_1e21_V_per_m2": -1.06, "asymmetry": 0.0, "Vzz_axis": "along c (towards a neighbouring O)", "isotope": "55Mn", "quadrupole_coupling_size_MHz": 8.48, "highest_NQR_line_MHz": 2.54}, "O1": {"Vzz_1e21_V_per_m2": 4.02, "asymmetry": 0.0, "isotope": "17O", "quadrupole_coupling_size_MHz": 2.49, "highest_NQR_line_MHz": 0.746}, "O2": {"Vzz_1e21_V_per_m2": 6.01, "asymmetry": 0.7, "isotope": "17O", "quadrupole_coupling_size_MHz": 3.72, "highest_NQR_line_MHz": 1.03}}}, "structure": {"cell": {"a": 4.976, "c": 6.825}, "sites": [["Zn", "1a", 0, 0, 0], ["Mn", "2d", "1/3", "2/3", 0.2538], ["O", "2d", "1/3", "2/3", 0.4828], ["O", "6g", 0.0425, 0.3495, 0.1747]], "relaxed_in": "r²SCAN+rVV10", "starting_structure": "a guess, made by putting other elements into another crystal's structure, and relaxing or resizing it with learned potentials"}, "ground_state": {"method": "r²SCAN+rVV10", "program": "dft", "energy_above_hull_meV_per_atom": 240, "magnetic_order": "none"}, "notes_on_the_results": {"notes": ["By Löwdin's projections, Mn's d orbitals hold 5.14 electrons, and dxy + dx²−y² − (dxz + dyz)/2 − dz² is −0.05, with z along the axis of Vzz. These counts move charge from anions to cations, so they compare only between sites with like neighbours, and to about 0.03 electron. A positive imbalance makes Vzz more positive, but uneven p orbitals, which aren't counted, often outweigh it."]}, "run_times": {"this_property": ["r²SCAN+rVV10 single point with electric field gradients (11 atoms, 288 k-points): 16 s on 4 vCPUs (AMD EPYC).", "r²SCAN+rVV10 single point (11 atoms, 288 k-points): 14 s on 4 vCPUs (AMD EPYC).", "Together these used 2.0 vCPU-minutes."]}}